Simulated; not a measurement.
{"formula": "Hf3C2", "space_group": "R-3m", "property": "plasma frequency and Fermi velocity", "method": {"name": "r²SCAN", "program": "The DFT code and BoltzTraP2 26.3.1", "known_error": "In our tests on 28 metals, its plasma frequencies missed the measured ones by 13% in the median and were mostly too high, most of all in the magnets Fe and FeSn, at 1.7 and 2.6 times the measured."}, "notes": ["BoltzTraP2 interpolated the bands from 776 irreducible k-points. The sums over the Fermi surface are at 300 K, without spin–orbit coupling. The plasma frequency is Drude's, unscreened. All electrons are taken to have one mean free path λ, which isn't calculated. Correlations that make electrons heavier are left out."], "values": {"plasma_frequency_eV": 3.62, "rms_fermi_velocity_1e5_m_per_s": 3.98, "resistivity_times_mean_free_path_1e-16_ohm_m2": 16.5, "lowest_plasma_frequency_eV": 3.09, "highest_plasma_frequency_eV": 3.85, "resistivity_times_mean_free_path_along_best_axis_1e-16_ohm_m2": 14.5, "resistivity_times_mean_free_path_along_worst_axis_1e-16_ohm_m2": 22.7}, "structure": {"cell": {"a": 3.287, "c": 23.88}, "sites": [["Hf", "3a", 0, 0, 0], ["Hf", "6c", 0, 0, 0.2256], ["C", "6c", 0, 0, 0.3911]], "relaxed_in": "r²SCAN", "starting_structure": "a calculated one from the Alexandria database"}, "ground_state": {"method": "r²SCAN", "program": "dft", "energy_above_hull_meV_per_atom": 32, "magnetic_order": "none"}, "notes_on_the_results": {"notes": ["The plasma frequency is 3.85 eV in the ab plane and 3.09 along c, with a root mean square of 3.62. On their own k-mesh, these sums have 0.47 states per eV and atom at the Fermi level.", "The resistivity times λ is 14.5 × 10⁻¹⁶ Ω m² in the ab plane and 22.7 along c, with a harmonic mean of 16.5.", "The remaining notes are on the crystal's structure and ground state.", "The crystal lies 32 meV per atom above another structure of this formula, one from Alexandria in space group Fddd."]}, "run_times": {"this_property": ["r²SCAN single point with band energies, 4 runs (5 atoms, 722 k-points): from 12 s (bands at 112 k-points) to 17 s (bands at 320 k-points) on 4 vCPUs (AMD EPYC), summing to 59 s.", "r²SCAN single point with band energies (5 atoms, 722 k-points, bands at 776 k-points): 9 s on 16 vCPUs (AMD EPYC).", "BoltzTraP2, band interpolation and Boltzmann transport, 3 runs (5 atoms, 3 bands): from 4 s (112 irreducible k-points) to 7 s (776 irreducible k-points) on 4 vCPUs, summing to 15 s.", "Together these used 7.3 vCPU-minutes."]}}